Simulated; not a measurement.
{"formula": "CaPd3Rh4O12", "space_group": "Im-3", "property": "magnetocrystalline anisotropy and orbital moments", "method": {"name": "r²SCAN with spin–orbit coupling, by second variation with a local stand-in for r²SCAN's exchange–correlation kernel in the spins' response", "program": "dft", "known_error": "On 20 ferromagnetic metals in our tests, given their measured structures and orders, it had the measured easy direction for 15 and the anisotropy constant within a factor of two for 10, but another order can reverse its sign."}, "notes": ["These values belong to the calculated collinear order, which may well not be the real one, and another order would have others.", "The finest k-mesh has 216 points, with 122 empty bands and a smearing of 0.1 eV.", "By its cubic symmetry the crystal has no anisotropy of second order.", "The remaining notes are on the crystal's structure and ground state.", "Without a U, r²SCAN can turn an insulating oxide or halide with moments into a metal.", "r²SCAN can give a metal moments that are too large, or that the real one lacks, and can choose the wrong order."], "values": {"anisotropy_constant_MJ_per_m3": null}, "structure": {"cell": {"a": 7.52}, "sites": [["Ca", "2a", 0, 0, 0], ["Pd", "6b", 0, 0.5, 0.5], ["Rh", "8c", 0.25, 0.25, 0.25], ["O", "24g", 0, 0.1751, 0.302]], "relaxed_in": "r²SCAN", "starting_structure": "a calculated one from the Alexandria database"}, "ground_state": {"method": "r²SCAN", "program": "dft", "energy_above_hull_meV_per_atom": 73, "magnetic_order": "ferromagnetic"}, "notes_on_the_results": {"notes": ["None of the figures below is given as a value, since it is an oxide or a halide that comes out as a metal, which is often false and then spoils the anisotropy.", "Spin–orbit coupling is added to the collinear state by second variation. In r²SCAN the spin moments within atomic spheres are Pd 0.06, Rh 0.22, O 0.06 μB. The net spin moment gives μ₀M = 0.11 T.", "Orbital moments within atomic spheres, in second variation, with the spins along a, and positive where parallel to the atom's spin: Pd 0.015; Rh 0.036; O 0.003 μB."]}, "run_times": {"this_property": ["r²SCAN single point with force-theorem magnetic anisotropy (20 atoms, 6×6×6 k-mesh, spin-polarised): 32 s on 16 vCPUs (Intel Xeon)."]}}